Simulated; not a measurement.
{"formula": "SrMgAsH", "space_group": "P4/nmm", "property": "electric field gradients and quadrupole couplings", "method": {"name": "r²SCAN", "program": "dft", "known_error": "In our tests on 74 crystals, 83 quadrupole couplings of various elements lay typically 10% from the measured ones, and within 25% four times in five, though small ones can be far off."}, "notes": ["The gradients are for atoms at rest. Vzz is the tensor's principal value of largest size. A coupling is the size of eQVzz/h, for the isotope's tabulated quadrupole moment Q (Stone, IAEA, INDC(NDS)-0833, 2021).", "Our tests had no ²H.", "The remaining notes are on the crystal's structure and ground state.", "The gap in r²SCAN is typically 20 to 30% too narrow, by our tests."], "values": {"sites": {"Sr": {"Vzz_1e21_V_per_m2": 3.35, "asymmetry": 0.0, "isotope": "87Sr", "quadrupole_coupling_size_MHz": 24.7, "highest_NQR_line_MHz": 4.12}, "Mg": {"Vzz_1e21_V_per_m2": 0.21, "asymmetry": 0.0, "isotope": "25Mg", "quadrupole_coupling_size_MHz": 1.02, "highest_NQR_line_MHz": 0.307}, "As": {"Vzz_1e21_V_per_m2": 1.43, "asymmetry": 0.0, "Vzz_axis": "along c", "isotope": "75As", "quadrupole_coupling_size_MHz": 10.7, "highest_NQR_line_MHz": 5.37}, "H": {"Vzz_1e21_V_per_m2": -0.06, "asymmetry": 0.0, "isotope": "2H", "quadrupole_coupling_size_MHz": 0.0041, "highest_NQR_line_MHz": 0.0031}}}, "structure": {"origin_choice": 2, "cell": {"a": 4.278, "c": 9.008}, "sites": [["Sr", "2c", 0.25, 0.25, 0.3561], ["Mg", "2a", 0.75, 0.25, 0], ["As", "2c", 0.25, 0.25, 0.8237], ["H", "2b", 0.75, 0.25, 0.5]], "relaxed_in": "r²SCAN", "starting_structure": "a calculated one, made by putting other elements into a structure from the Materials Project or the Crystallography Open Database and relaxing it with the learned potential PET-OMat"}, "ground_state": {"method": "r²SCAN", "program": "dft", "energy_above_hull_meV_per_atom": 10, "magnetic_order": "none"}, "notes_on_the_results": {"notes": ["By Löwdin's projections, As's p orbital along the axis of Vzz holds 1.54 electrons, and the two across it 1.55 each on average. These counts move charge from anions to cations, so they compare only between sites with like neighbours, and to about 0.03 electron. In our tests an imbalance of under 0.2 electron followed the gradient poorly."]}, "run_times": {"this_property": ["r²SCAN single point with electric field gradients (8 atoms, 216 k-points): 8 s on 4 vCPUs (Intel Xeon).", "r²SCAN single point (8 atoms, 216 k-points): 10 s on 4 vCPUs (Intel Xeon).", "Together these used 72 vCPU-seconds."]}}